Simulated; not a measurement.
{"formula": "Ba3Cu2O4F2", "space_group": "I4/mmm", "property": "magnetic ordering temperature, exchange couplings and magnons", "method": {"name": "r²SCAN linear response, with a classical Monte Carlo", "program": "The DFT code and UppASD 6.0.2"}, "notes": ["The spins are turned slightly, with all the electrons free to relax, and the energy is mapped on E = −Σ J e·e over pairs of unit vectors, so a positive J favours parallel spins.", "The response leaves out the U with which the crystal was relaxed.", "The Curie–Weiss temperature is much rougher than an ordering temperature, and can have the wrong sign where couplings compete.", "A coupling's neighbours are the number of such pairs that an atom of its first site has, on average.", "With the same couplings, quantum spins S would have mean-field and Curie–Weiss temperatures (S + 1)/S times as large as these classical ones.", "The remaining notes are on the crystal's structure and ground state.", "In our tests on ten oxides and oxychlorides of divalent Cu, the gap in r²SCAN with a U missed measured ones by 0.4 eV on average, and was from 1.0 too narrow to 0.4 too wide.", "r²SCAN+U can choose the wrong magnetic order, or give one to a crystal that really has none."], "caution": "Some of these results are doubtful; see the notes after them.", "values": {"neel_temperature_K": 185, "mean_field_temperature_K": 365, "curie_weiss_temperature_K": -323, "model_keeps_the_order": true, "magnon_bandwidth_meV": 491, "fastest_magnon_speed_km_per_s": 140, "mean_spins_with_what_they_induce_μB": {"Cu": 0.61}, "chief_couplings": [{"pair": "Cu–Cu", "distance_Å": 3.84, "neighbours": 1, "spins": "opposed", "J_meV": -0.6}, {"pair": "Cu–Cu", "distance_Å": 3.96, "neighbours": 4, "spins": "opposed", "J_meV": -19.4}, {"pair": "Cu–Cu", "distance_Å": 5.6, "neighbours": 4, "spins": "parallel", "J_meV": 7.6}, {"pair": "Cu–Cu", "distance_Å": 7.91, "neighbours": 4, "spins": "parallel", "J_meV": -7.8}, {"pair": "Cu–Cu", "distance_Å": 8.85, "neighbours": 8, "spins": "opposed", "J_meV": -1.6}, {"pair": "Cu–Cu", "distance_Å": 11.19, "neighbours": 4, "spins": "parallel", "J_meV": 3.6}]}, "structure": {"cell": {"a": 3.957, "c": 22.039}, "sites": [["Ba", "2a", 0, 0, 0], ["Ba", "4e", 0, 0, 0.1704], ["Cu", "4e", 0, 0, 0.4129], ["O", "8g", 0, 0.5, 0.0873], ["F", "4e", 0, 0, 0.2948]], "relaxed_in": "r²SCAN+U (U = 3 eV on Cu)", "starting_structure": "a calculated one from the Alexandria database"}, "ground_state": {"method": "r²SCAN+U", "program": "dft", "energy_above_hull_meV_per_atom": 20, "magnetic_order": "antiferromagnetic"}, "notes_on_the_results": {"notes": ["In this calculation it is an insulator, with a gap of 0.36 eV. That is judged on a k-mesh, between whose points so narrow a gap may close.", "All of one atom's couplings add up to: Cu +94.4 meV. In such a sum each counts as positive where it favours this order. The model fades them out between 7 and 14 Å, and each sum is of the faded ones, though the chief couplings are given whole. In the model, parallel spins lie 89 meV per spin above this order, with the structure held.", "In the model this order is stable against every small turn, so no spiral, canting or other order lies lower.", "In one direction its order has next to no stiffness, since its layers or chains are hardly coupled or since couplings cancel, and a lone layer or chain of such spins never quite orders. So the Monte Carlo's figure is only an estimate: the temperature at which the order spreads across the finite sample that was simulated, or across one of its layers. Whether and where the real crystal orders would depend on its anisotropy and on quantum fluctuations, which are left out.", "The magnons are from linear spin-wave theory without anisotropy. The long waves' speed in the slowest direction couldn't be settled. The highest magnons lie above this calculation's gap of about 0.36 eV, though the theory assumes that they lie far below the electrons' own excitations. So their bandwidth may be far too high.", "The response is on a k-mesh of 72 points, with a smearing of 0.05 eV.", "On Cu, r²SCAN's magnons are probably too high, as Sr₂CuO₂Cl₂'s are by nearly half."]}, "run_times": {"this_property": ["r²SCAN single point (22 atoms, 48 k-points, spin-polarised, light settings): 42 s on 4 vCPUs (AMD EPYC).", "r²SCAN single point with exchange couplings (22 atoms, 72 k-points, spin-polarised): 4.8 min on 16 vCPUs (Intel Xeon).", "UppASD, classical Heisenberg Monte Carlo temperature scan with the model's ground state and spin waves (4 spins and 274 couplings per cell, supercells of some thousands of spins): 3.5 min on 2 vCPUs (AMD EPYC).", "Together these used 86 vCPU-minutes."]}}